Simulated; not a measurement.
{"formula": "Ag2SeO3", "space_group": "P2_1/c", "property": "electric field gradients and quadrupole couplings", "method": {"name": "r²SCAN", "program": "dft", "known_error": "In our tests on 74 crystals, 83 quadrupole couplings of various elements lay typically 10% from the measured ones, and within 25% four times in five, though small ones can be far off."}, "notes": ["The gradients are for atoms at rest. Vzz is the tensor's principal value of largest size. A coupling is the size of eQVzz/h, for the isotope's tabulated quadrupole moment Q (Stone, IAEA, INDC(NDS)-0833, 2021). A site's number counts its element's sites in the structure's order.", "The remaining notes are on the crystal's structure and ground state.", "r²SCAN puts Cu's and Ag's filled d levels too high, so such a compound's gap is typically 0.8 to 1.5 eV too narrow, and can close."], "caution": "Some of these results are doubtful; see the notes after them.", "structure": {"cell": {"a": 4.821, "b": 10.358, "c": 6.986, "beta": 89.7}, "sites": [["Ag", "4e", 0.2293, 0.0848, 0.1271], ["Ag", "4e", 0.2217, 0.7492, 0.0965], ["Se", "4e", 0.2515, 0.0924, 0.6578], ["O", "4e", 0.1034, 0.6064, 0.8557], ["O", "4e", 0.2739, 0.5347, 0.313], ["O", "4e", 0.3124, 0.2186, 0.812]], "relaxed_in": "r²SCAN", "starting_structure": "a calculated one from the Materials Project"}, "values": {"sites": {"Ag1": {"Vzz_1e21_V_per_m2": 4.1, "asymmetry": 0.38}, "Ag2": {"Vzz_1e21_V_per_m2": 8.73, "asymmetry": 0.86}, "Se": {"Vzz_1e21_V_per_m2": -32.7, "asymmetry": 0.03}, "O1": {"Vzz_1e21_V_per_m2": 12.6, "asymmetry": 0.31, "Vzz_axis": "towards a neighbouring Se", "isotope": "17O", "quadrupole_coupling_size_MHz": 7.83, "highest_NQR_line_MHz": 2.3}, "O2": {"Vzz_1e21_V_per_m2": 12.8, "asymmetry": 0.15, "Vzz_axis": "towards a neighbouring Se", "isotope": "17O", "quadrupole_coupling_size_MHz": 7.93, "highest_NQR_line_MHz": 2.37}, "O3": {"Vzz_1e21_V_per_m2": 12.3, "asymmetry": 0.15, "Vzz_axis": "towards a neighbouring Se", "isotope": "17O", "quadrupole_coupling_size_MHz": 7.62, "highest_NQR_line_MHz": 2.27}}}, "ground_state": {"method": "r²SCAN", "program": "dft", "energy_above_hull_meV_per_atom": 0, "magnetic_order": "none"}, "notes_on_the_results": {"notes": ["By Löwdin's projections, O1's p orbital along the axis of Vzz holds 1.42 electrons, and the two across it 1.79 each on average; O2's p orbital along the axis of Vzz holds 1.41 electrons, and the two across it 1.79 each on average; O3's p orbital along the axis of Vzz holds 1.42 electrons, and the two across it 1.79 each on average. These counts move charge from anions to cations, so they compare only between sites with like neighbours, and to about 0.03 electron. In our tests such counts followed large changes of a gradient, but not always those of about 10%.", "Where the asymmetry is near 1, Vzz's sign and axis say little."]}, "run_times": {"this_property": ["r²SCAN single point with electric field gradients (24 atoms, 120 k-points): 14 s on 16 vCPUs (AMD EPYC).", "r²SCAN single point (24 atoms, 120 k-points): 19 s on 16 vCPUs (AMD EPYC).", "Together these used 8.8 vCPU-minutes."]}}